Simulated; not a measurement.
{"property": "capture of carriers at a defect's level", "host": "rutile TiO₂", "formula": "TiO2", "space_group": "P4_2/mnm", "defect": "Re on a site of Ti", "symbol": "Re_Ti", "level": "(+1/0)", "series": ["Capture at the levels of Re_Ti in rutile TiO₂", "Capture at the (+1/0) level of Re_Ti in rutile TiO₂, alone and with a neighbouring defect", "Capture at the (+1/0) level of defects on a site of Ti in rutile TiO₂", "Capture at the (+1/0) level of Re on a cation's site, in several hosts"], "method": "Every value is calculated by DFT, and not measured, in our plane-wave PAW DFT code. Each is under its method's name: the screened hybrid HSE06; DD-r²SCAN, which is r²SCAN with a share of 1/ε∞ = 0.143 of unscreened exact exchange; the middle-range hybrid HISS; or plain r²SCAN, whose gap is too narrow. The cell has 144 sites, on r²SCAN's lattice, with one mean-value k-point and smooth cutoffs centred on 510 eV (HSE06 and HISS) and 540 eV (DD-r²SCAN and r²SCAN). Each charge's start came from a search of many sites, shapes and spins in r²SCAN and HSE06. HSE06 relaxed those starts. To find two states that a downhill path joins, one charge's structure is then given the other charge and relaxed. Each method relaxed both states at those spins, and followed each along the line through the minima, with closed shells kept unpolarised. Lower electronic states were searched for at both minima's structures, and not at the other points. The points take a looser SCF tolerance than the default, which moved a test's energy by under 0.2 meV. Where the carrier leaves its orbital on the defect, the difference of the two curves is extended as a straight line. Levels have Kumagai and Oba's correction (Phys. Rev. B 89, 195205), and count from that method's own band edges. The ions beyond the cell are added, as a second vibration that a point charge displaces, to the relaxation energies, Huang–Rhys factors, light, barriers and cross-sections. Cross-sections follow Alkauskas, Yan and Van de Walle (Phys. Rev. B 90, 075202), on each method's anharmonic curves. All take HSE06's electron–phonon coupling with the bands within 26 meV of the edge, uncorrected for the cell's charge, and a point charge's Sommerfeld factor at HSE06's harmonic mean mass. That analysis is by our own code. There is no spin–orbit coupling, dispersion term, vibrational entropy or narrowing of the gap by vibrations.", "lab_check": {"result": "This kind missed most of the marks that were set before it was compared with measurements. Only its levels passed. The figures are HSE06's, mostly for Si, Ge and GaN, and no gate oxide or silicon nitride was checked.", "levels": "Passed in HSE06 and DD-r²SCAN, and missed in the other two. 55 of 57 were found, and missed by 0.13 eV on average (10% of the gap), and by up to 0.67. DD-r²SCAN's missed by 0.13, HISS's by 0.18 and r²SCAN's by 0.28. Differences within a host missed by 0.14 eV, which is 90% of their mean size, though those over 0.2 eV had the right sign in 93% of pairs. The only three in oxides (Ga₂O₃ and ZnO) were all about 0.4 eV too shallow (34 to 71% of their depth). HSE06's gaps of GaN and AlN are 8% too narrow, and the other hybrids' 5 to 16% too wide. Oxides' gaps may be further off.", "relaxation_energies": "Missed. 20 were too large by 0.17 eV on average (53% of the measured mean), as an offset and not a factor, and the other hybrids' were larger still. In GaN about 0.07 eV of that comes from how the measured ones are defined. Changes within a host were good to 28%, and those over 0.1 eV had the right sign in 96% of pairs. Ten phonon energies were 37% too low, largely as they leave out the ions beyond the cell.", "light": "Missed. All 16 energies were too low, by 0.45 eV on average (17%; DD-r²SCAN's missed by 12% and HISS's by 11%) and by up to 1.3 in ZnO, though changes over 0.2 eV within a host all had the right sign. Ten widths in GaN were within 11% on average, but their order was unreliable.", "cross_sections": "Missed badly. 30 of 44 got a value. The 16 that release under three times their relaxation energy were off by a median factor of 10, and by up to 10⁵. The other 14 were off by a median factor of about 6,000, and by up to 10¹⁰ or more, nearly all too low, as were all 7 at attractive centres.", "barriers": "Missed. The cross-sections' own had a value for only 11, which missed by 0.02 eV on average, or as much as their size. Of the 16 classical barriers on the curves, 8 were under 0.1 eV, and the rest were 0.12 to 2.3 eV. So a high barrier or a small cross-section here doesn't show that the real capture is slow."}, "known_error": "A random sample, of 69 levels of 25 defects, was repeated in HSE06 in a cell about twice as large, at one k-point. In gaps over 2 eV the levels moved by 0.3% of the gap on average, the relaxation energies by 1.5% of their mean and the barriers by 5% of theirs. In narrower gaps those were 1.3%, 7% and 27%, the last mostly in a few cases. Cross-sections typically moved under twofold, but at worst by over 10⁵ (in Ge). By the later, fuller set of those repeats, about one in nine distances between the minima, and one in seven Huang–Rhys factors, moved by 10% or more. Searching 26 crossings in all coordinates changed their barriers by about 20% of their mean, and lowered 5 by over 0.1 eV. In a small cell, VASP's HSE06 repeated 172 sums of the two relaxation energies to 0.3% of their mean in the wider gaps, and to 0.5% in the narrower. In one more it ended in another electronic state, and was 55% higher. A barrier that rests on an extended curve is rough. Searching 47 defects again, with three times the random moves, found a state that was over 0.1 eV lower at 5 of their 154 stable charges (3%), all in oxides.", "definitions": "Q is the mass-weighted distance along the straight line from the higher charge's minimum (x = 0) to the lower's (x = 1). A charge's relaxation energy is its energy at the other's structure above its own minimum. Its phonon energy is from the cell's curvature along Q about that minimum, and its Huang–Rhys factor counts the phonons in its relaxation. A barrier on the curves is the least classical energy at which the two states meet, with the carrier at its band's edge. Tunnelling or a crossing off the line can make a real activation energy far lower, and a repulsive centre's field adds to it. Marcus's is (released − λ)²/4λ, for the mean relaxation energy λ, where the two are within twofold. A capture is inverted if it releases more than the final charge's relaxation energy. Light's energies are vertical ones, between the level and that band's edge. They're given where they lie in the gap and both charges keep the carrier on the defect, and don't show that it glows. A width is at half height, for a Gaussian. It takes one vibration along the line for all those in the cell, and so is narrower than they would give wherever soft and stiff ones both take part. A cross-section is for direct capture by many phonons alone, into one final structure, and is the coefficient over √(3kT/m), with the density-of-states mass. It leaves out capture through excited or hydrogen-like states, other vibrations, Auger capture and light, so a real one can be far larger. The carrier is taken to be in its band, though many oxides trap holes by themselves. A host's atom between the sites, with an empty site beside it, has sometimes just swung aside by about 1 Å, with its bonds whole. A small v is a vacancy.", "notes_with_values_in_HSE06_unless_they_name_another_method": ["This host has a very soft polar vibration, so its values depend more than most on the cell and the lattice.", "In this host HSE06 traps a hole with no defect, about 0.23 eV from its band's edge, and an electron about 0.21 eV from its own. So a defect binds one only by as much as its level is deeper than that.", "Some of these results are doubtful; see the notes after them."], "band_gap_eV": {"HSE06": 3.42, "DD-r²SCAN": 3.47, "HISS": 4.16, "r²SCAN": 2.22}, "level_above_valence_band_eV": {"HSE06": 2.33, "DD-r²SCAN": 2.31, "HISS": 2.68, "r²SCAN": 1.71}, "distance_between_the_minima_u½Å": {"HSE06": 2.32, "DD-r²SCAN": 1.84, "HISS": 1.27, "r²SCAN": 1.47}, "longest_move_of_an_atom_Å": {"HSE06": 0.1, "DD-r²SCAN": 0.08, "HISS": 0.09, "r²SCAN": 0.07}, "part_of_each_relaxation_energy_from_ions_beyond_the_cell_eV": 0.26, "states": [{"charge": 1, "net_spin_μB": 2, "structure_in_HSE06": "One Re lies on a 6-fold site of Ti, with 6 O at 1.91 to 2.00 Å.", "relaxation_energy_eV": {"HSE06": 0.85, "DD-r²SCAN": 0.81, "HISS": 0.98, "r²SCAN": 0.63}, "phonon_energy_meV": {"HSE06": 32, "DD-r²SCAN": 38, "HISS": 62, "r²SCAN": 40}, "Huang_Rhys_factor": {"HSE06": 21.0, "DD-r²SCAN": 17.0, "HISS": 14.0, "r²SCAN": 12.0}}, {"charge": 0, "net_spin_μB": 3, "structure_in_HSE06": "One Re lies on a 6-fold site of Ti, with 6 O at 2.00 Å.", "relaxation_energy_eV": {"HSE06": 0.81, "DD-r²SCAN": 0.78, "HISS": 0.95, "r²SCAN": 0.58}, "phonon_energy_meV": {"HSE06": 30, "DD-r²SCAN": 37, "HISS": 60, "r²SCAN": 37}, "Huang_Rhys_factor": {"HSE06": 21.0, "DD-r²SCAN": 17.0, "HISS": 14.0, "r²SCAN": 11.0}}], "electron_capture": {"reaction": "Re_Ti(+1) + e⁻ → Re_Ti(0)", "centre": "attractive", "energy_released_eV": {"HSE06": 1.09, "DD-r²SCAN": 1.16, "HISS": 1.47, "r²SCAN": 0.51}, "barrier_rests_on_an_extended_curve_in": "HSE06 and DD-r²SCAN", "barrier_on_the_curves_eV": {"HSE06": 0.03, "DD-r²SCAN": 0.06, "HISS": 0.08, "r²SCAN": 0.0}, "Marcus's_barrier_eV": {"HSE06": 0.02, "DD-r²SCAN": 0.04, "HISS": 0.07, "r²SCAN": 0.0}, "emitted_light_eV": {"HSE06": 0.28, "DD-r²SCAN": 0.39, "HISS": 0.52}, "absorbed_light_that_frees_the_carrier_eV": {"HSE06": 1.94, "DD-r²SCAN": 1.97, "HISS": 2.45, "r²SCAN": 1.14}, "doubts_on_the_cross_section": "In HSE06 the curves cross close to the minimum at which the coupling was taken, where a coupling that is linear in the move vanishes, so the cross-section may be off tenfold or more, mostly by being too small. An attractive centre often captures much faster through its hydrogen-like states.", "direct_multiphonon_cross_section_at_300_K_cm²": {"HSE06": 1.4e-17, "DD-r²SCAN": 7.6e-18, "HISS": 3e-18}, "its_range_among_the_hybrids_in_decades": 0.7, "in_HSE06": {"coupling_eV_per_u½Å": 0.0092, "coupling_taken_at": "Re_Ti(+1)", "Sommerfeld_factor_at_300_K": 1.1, "coefficient_at_300_K_cm³_per_s": 1.7e-10, "cross_section_cm²": {"150 K": 1.4e-17, "450 K": 1.5e-17}, "its_activation_energy_near_300_K_eV": 0.0}}, "hole_capture": {"reaction": "Re_Ti(0) + h⁺ → Re_Ti(+1)", "centre": "neutral", "energy_released_eV": {"HSE06": 2.33, "DD-r²SCAN": 2.31, "HISS": 2.68, "r²SCAN": 1.71}, "barrier_rests_on_an_extended_curve_in": "HSE06, DD-r²SCAN, HISS and r²SCAN", "Marcus's_barrier_eV": {"HSE06": 0.68, "DD-r²SCAN": 0.72, "HISS": 0.76, "r²SCAN": 0.5}, "emitted_light_eV": {"HSE06": 1.48, "DD-r²SCAN": 1.5, "HISS": 1.7, "r²SCAN": 1.07}, "its_width_at_0_K_eV": {"r²SCAN": 0.44}, "absorbed_light_that_frees_the_carrier_eV": {"HSE06": 3.14, "DD-r²SCAN": 3.09, "HISS": 3.64}, "direct_multiphonon_cross_section_at_300_K_cm²": {"HSE06": 3.1e-21, "DD-r²SCAN": 2e-21, "HISS": 1.3e-21, "r²SCAN": 7e-20}, "its_range_among_the_hybrids_in_decades": 0.4, "in_HSE06": {"coupling_eV_per_u½Å": 0.0077, "coupling_taken_at": "Re_Ti(+1)", "Sommerfeld_factor_at_300_K": 1.0, "coefficient_at_300_K_cm³_per_s": 2.3e-14, "cross_section_cm²": {"150 K": 6.5e-22, "450 K": 1.8e-20}, "its_activation_energy_near_300_K_eV": 0.09}}, "agreement_between_methods": {"the_level_lies": {"in the gap's upper half": "HSE06, DD-r²SCAN, HISS and r²SCAN"}, "the_lower_barrier_on_the_curves_is": {"the electron's": "HSE06, DD-r²SCAN, HISS and r²SCAN"}, "the_electron's_capture_is": {"inverted": "HSE06, DD-r²SCAN and HISS", "not inverted": "r²SCAN"}, "the_hole's_capture_is": {"inverted": "HSE06, DD-r²SCAN, HISS and r²SCAN"}, "range_of_λ_among_the_hybrids_as_percent_of_its_mean": 20}, "atoms_in_HSE06": {"orbital_that_takes_the_carrier": "By Löwdin's projections at x = 0.5 and one k-point, which can make like atoms differ, it has 54% on Re1 (mostly d), 7% on O1 (mostly p) and 7% on O2 (mostly p), and 2% on the half of the atoms that is furthest from the defect.", "bonds_and_near_distances_that_change_most_Å_from_+1_to_0": ["Ti1–O7 1.945 → 2.050", "Ti3–O1 2.051 → 1.953", "O8–Ti1 2.025 → 1.933", "Ti4–O2 2.052 → 1.961", "O3–Ti2 2.015 → 1.925", "O1–Re1 1.914 → 1.999"], "columns": "atom | place at x = 0, in Å from the defect's middle | move to x = 1, in Å | moments at x = 0 and 1, in μB | Bader charges likewise", "nearest_atoms": ["Re1 | 0.00 0.00 0.00 | -0.01 -0.01 0.00 | 1.44 2.16 | 2.72 2.42", "O1 | 0.87 -0.89 1.45 | 0.03 -0.03 0.08 | 0.04 0.08 | -1.18 -1.21", "O2 | -0.90 0.87 -1.45 | -0.02 0.04 -0.07 | 0.04 0.08 | -1.19 -1.21", "O3 | 1.36 1.37 -0.01 | 0.04 0.04 0.01 | 0.04 0.06 | -1.20 -1.21", "O4 | -1.38 -1.38 0.00 | -0.04 -0.04 0.00 | 0.04 0.06 | -1.21 -1.21", "O5 | 0.91 -0.92 -1.52 | 0.00 0.01 -0.01 | 0.08 0.08 | -1.20 -1.21", "O6 | -0.92 0.91 1.52 | 0.00 0.00 0.01 | 0.08 0.08 | -1.20 -1.21", "Ti1 | 0.04 -0.01 -3.02 | -0.10 -0.03 0.03 | 0.02 0.04 | 2.46 2.45", "O7 | 1.39 1.40 -2.95 | 0.02 0.01 0.00 | 0.00 0.00 | -1.23 -1.22", "O8 | -1.42 -1.41 -2.95 | 0.01 -0.01 -0.01 | 0.00 0.00 | -1.22 -1.23", "Ti2 | 2.29 2.35 -1.50 | -0.04 -0.08 0.00 | 0.02 0.04 | 2.46 2.45", "Ti3 | 2.27 -2.40 1.47 | -0.03 0.05 0.00 | 0.01 0.03 | 2.45 2.45", "Ti4 | -2.32 2.35 -1.48 | 0.05 -0.02 0.00 | 0.01 0.03 | 2.46 2.45"]}, "curves_in_HSE06": {"columns": "x | Q in u½Å | the cell's energy in eV above its own minimum, of Re_Ti(+1) | of Re_Ti(0). Brackets mark a point that the curve leaves out, as one charge's electrons are changing their state there or before it, and a dash one that wasn't obtained.", "points": ["-1.86 | -4.33 | 2.613 | –", "-1.40 | -3.25 | 1.417 | –", "-0.94 | -2.19 | 0.616 | (1.663)", "-0.47 | -1.10 | 0.149 | (1.152)", "0.00 | 0.00 | 0.000 | 0.554", "0.25 | 0.58 | 0.039 | 0.316", "0.50 | 1.16 | 0.155 | 0.142", "0.75 | 1.74 | 0.344 | 0.036", "1.00 | 2.32 | (0.589) | 0.000", "1.49 | 3.47 | (1.148) | 0.147", "1.99 | 4.62 | – | 0.615", "2.47 | 5.74 | – | 1.419", "2.96 | 6.87 | – | 2.622"]}, "host_crystal": {"primitive_cell_Å": ["0.0000 0.0000 2.9532", "4.5962 0.0000 0.0000", "0.0000 4.5962 0.0000"], "supercell_matrix": [[3, 0, 2], [-3, 2, 0], [-3, 0, 2]], "nearest_image_Å": 12.8, "means_over_directions_in_r²SCAN": {"optical_permittivity": 7.0, "static_permittivity": 562.0, "mean_longitudinal_optical_phonon_meV": 95}, "masses_of_one_band_and_valley_in_HSE06": {"electron": {"density_of_states": 0.89, "harmonic_mean": 0.84}, "hole": {"density_of_states": 2.6, "harmonic_mean": 2.6}}}, "notes_on_the_results": {"notes_with_values_in_HSE06_unless_they_name_another_method": ["This Re_Ti(+1) lies 0.03 eV above the lowest that was found at that charge. The level between the two charges' lowest states is at 2.36 eV from the valence band's edge.", "In HSE06, DD-r²SCAN and HISS the carrier changes its orbital on the defect between the minima. The curves keep to one orbital, so barriers beyond that change are less sure."]}, "run_times": ["HSE06 relaxation and search for lower electronic states in our DFT code, 3 runs (144 atoms): 50 to 54 s each on one H100.", "HSE06 in our DFT code: both charges' relaxations, the points of both curves, and the searches for lower electronic states (144 atoms): 218 s on one H100.", "HSE06 relaxation of the perfect supercell, and band edges in the primitive cell, in our DFT code (144 atoms): 18 s on one H200.", "HSE06 electron–phonon couplings with the band edges in our DFT code (144 atoms): 164 s on one H100.", "DD-r²SCAN in our DFT code: both charges' relaxations, the points of both curves, and the searches for lower electronic states (144 atoms): 281 s on one H100.", "DD-r²SCAN relaxation of the perfect supercell, and band edges in the primitive cell, in our DFT code (144 atoms): 30 s on one H200.", "HISS in our DFT code: both charges' relaxations, the points of both curves, and the searches for lower electronic states (144 atoms): 320 s on one H100.", "HISS relaxation of the perfect supercell, and band edges in the primitive cell, in our DFT code (144 atoms): 29 s on one H100.", "r²SCAN in our DFT code: both charges' relaxations, the points of both curves, and the searches for lower electronic states (144 atoms): 1,176 s on 32 vCPUs (AMD EPYC 9755).", "r²SCAN relaxation of the perfect supercell, and band edges in the primitive cell, in our DFT code (144 atoms): 14 s on 32 vCPUs (AMD EPYC)."]}